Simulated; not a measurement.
{"formula": "La2O2(O2)", "space_group": "C2/m", "property": "electronic permittivity and Born charges", "method": {"name": "HSE06 perturbation theory, with the ions held, on the structure from r²SCAN", "program": "dft", "known_error": "In our tests of HSE06 on 19 crystals without moments, the electronic permittivity was typically 2% from the measured one, and at worst 35% too low."}, "notes": ["The indices and the reflectance, at normal incidence, hold well below the gap and above the vibrations, and the polarisability is by Clausius and Mossotti's relation. A single permittivity is a mean over directions, and the single index and the reflectance follow from the mean electronic permittivity. The principal indices are listed lowest first, and the birefringence is their spread.", "Tensors have x along a and y in the plane of a and b, and a Born tensor is that of the atom at its site's listed position, with a row for each direction of the field. An element's sites are numbered in the structure's order.", "The structure's stability wasn't tested in HSE06.", "The remaining notes are on the crystal's structure and ground state.", "The gap in r²SCAN is typically 20 to 30% too narrow, by our tests."], "caution": "The crystal's structure or ground state is in some doubt; see the notes after the results.", "values": {"electronic_permittivity": 3.88, "refractive_index": 1.97, "principal_refractive_indices": [1.91, 1.987, 2.013], "birefringence": 0.103, "reflectance_below_the_gap": 0.107, "electronic_polarisability_Å3_per_formula_unit": 10.7, "electronic_permittivity_tensor": [[3.78, 0, 0.15], [0, 4.05, 0], [0.15, 0, 3.82]], "born_charges_e": [{"site": "La", "mean": 4.03, "tensor": [[3.88, 0, 0.3], [0, 4.09, 0], [0.29, 0, 4.12]]}, {"site": "O1", "mean": -1.45, "tensor": [[-1.45, 0, -0.18], [0, -1.17, 0], [-0.21, 0, -1.71]]}, {"site": "O2", "mean": -2.58, "tensor": [[-2.43, 0, -0.12], [0, -2.92, 0], [-0.09, 0, -2.41]]}]}, "structure": {"cell": {"a": 6.339, "b": 4.373, "c": 6.587, "beta": 93.94}, "sites": [["La", "4i", 0.1978, 0, 0.7335], ["O", "4g", 0, 0.3312, 0], ["O", "4i", 0.1787, 0, 0.3673]], "relaxed_in": "r²SCAN", "starting_structure": "a calculated one from the Alexandria database"}, "ground_state": {"method": "r²SCAN", "program": "dft", "energy_above_hull_meV_per_atom": 37, "magnetic_order": "none"}, "notes_on_the_results": {"notes": ["The remaining notes are on the crystal's structure and ground state.", "The crystal lies 37 meV per atom above another structure of this formula, one built by analogy with a form of NdO₂, in space group C2/m too but with its atoms arranged differently."]}, "run_times": {"this_property": ["HSE06 single point (6 atoms, 30 k-points): 5 s on 16 vCPUs (Intel Xeon).", "HSE06 DFPT permittivity and Born charges with their ground state (6 atoms, 30 k-points, further k-points of its own for the field's response): 18 s on 16 vCPUs (Intel Xeon).", "Together these used 6.1 vCPU-minutes."]}}